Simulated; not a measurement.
{"formula": "Cs3CeY2S6", "space_group": "C2/m", "property": "effective masses", "method": {"name": "r²SCAN+rVV10 without spin–orbit coupling or phonons, as the bare bands' conductivity masses, averaged over each edge's carriers at 300 K", "program": "The DFT code and BoltzTraP2 26.3.1", "known_error": "We have no test on magnets or on bands as narrow as its holes', whose masses depend strongly on the functional, and whose real carriers often hop as small polarons."}, "notes": ["A carrier's mass is the harmonic mean over directions.", "The distance to the next band is the least at one k-point, among the states within 0.1 eV of the edge.", "A density-of-states mass is that of one band with both spins which would hold as many carriers.", "The moments are held in their order, which a real crystal may have lost at 300 K. Another order, even of nearly the same energy, can halve or double a heavy mass.", "Values are capped at 50 mₑ. A heavier mass is only rough, and the interpolation's noise can make it far too light.", "Coordinates of k are in the reciprocal axes of the conventional cell.", "The remaining notes are on the crystal's structure and ground state.", "r²SCAN leaves the 4f electron of trivalent Ce at the Fermi level, which can make an insulator a metal. A partly filled 4f shell has several states in r²SCAN, and a calculation can end in one that is up to 0.1 eV per atom above the lowest.", "Beside the open 4f shell of trivalent Ce, Eu or Yb, the gap in r²SCAN+rVV10 usually opens at the 4f levels, and was 4 to 8 times too narrow in our tests on five oxides.", "r²SCAN+rVV10 can choose the wrong magnetic order, or give one to a crystal that really has none."], "caution": "Some of these results are doubtful; see the notes after them.", "structure": {"cell": {"a": 7.149, "b": 12.382, "c": 8.37, "beta": 106.55}, "sites": [["Cs", "2a", 0, 0, 0], ["Cs", "4g", 0, 0.3353, 0], ["Ce", "2d", 0, 0.5, 0.5], ["Y", "4h", 0, 0.1668, 0.5], ["S", "4i", 0.2184, 0, 0.684], ["S", "8j", 0.2332, 0.3285, 0.6848]], "relaxed_in": "r²SCAN+rVV10", "starting_structure": "a calculated one from the Alexandria database"}, "values": {"electron_mass_mₑ": 0.56, "electron_masses_by_direction_mₑ": {"at 3° from the normal to the ab plane": 0.61, "across that direction": 0.53}, "electron_density_of_states_mass_mₑ": 0.88, "effective_density_of_conduction_states_at_300_K_per_cm3": 2.1e+19, "conduction_bottom_at": "zone-boundary point k = (0, 1, 0)", "distance_to_the_next_conduction_band_of_its_spin_eV": 0.33, "distance_to_the_conduction_bottom_of_the_other_spin_eV": 0.05, "hole_mass_mₑ": "over 50", "hole_masses_by_direction_mₑ": {"normal to the bc plane": "over 50", "along b": "over 50", "along c": "over 50"}, "hole_density_of_states_mass_mₑ": 20, "effective_density_of_valence_states_at_300_K_per_cm3": 2.3e+21, "valence_top_at": "Γ", "distance_to_the_next_valence_band_of_its_spin_eV": 1.99, "distance_to_the_valence_top_of_the_other_spin_eV": 1.97}, "ground_state": {"method": "r²SCAN+rVV10", "program": "dft", "energy_above_hull_meV_per_atom": 6, "magnetic_order": "ferromagnetic", "kind_of_order_is_decided_in_this_method": false}, "notes_on_the_results": {"notes": ["The valence band comes within 0.02 eV of its top at the zone-boundary point k = (0, 1, 0) too.", "Holes, whose edge lies at Γ: 870 mₑ normal to the bc plane, 1000 along b and 1500 along c, with a harmonic mean of 1100. Their band comes within 0.02 eV of that edge at the zone-boundary point k = (0, 1, 0), where the gap counts as direct. Their density-of-states mass, that of one band with both spins which would hold as many carriers as all their valleys do, is 20.1 mₑ. At the edge's own wavevector, the next band of its spin lies 1.99 eV lower. Among the states within 0.1 eV of the edge, that vertical distance is no smaller. The other spin's edge lies about 1.97 eV lower.", "The gap of these bands, 0.58 eV, is well under HSE06's, 2.78, so their edges may be other states than the real ones, or have other shapes.", "The conduction band may be cerium's 4f, which r²SCAN misplaces.", "The remaining notes are on the crystal's structure and ground state.", "The magnetic order is undecided, since the lowest states are too close to rank with confidence. The spins lie 7.1 Å or more apart and hardly couple, so they would be paramagnetic at all but the lowest temperatures."]}, "run_times": {"this_property": ["r²SCAN+rVV10 single point with band energies, 6 runs (12 atoms, 108 k-points, spin-polarised): from 20 s (bands at 265 k-points) to 70 s (bands at 320 k-points) on 16 vCPUs, summing to 3.6 min.", "BoltzTraP2, band interpolation and Boltzmann transport (12 atoms, 7 bands, 536 irreducible k-points): 30 s on 4 vCPUs (Intel Xeon).", "Together these used 60 vCPU-minutes."]}}